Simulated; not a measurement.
{"kind": "a ferroelectric domain wall in a random alloy", "material": "Al₀.₆₆₇Sc₀.₃₃₃N", "phase": "wurtzite (P6₃mc), whose non-polar parent has flat hexagonal layers. That phase is assumed, and needn't be the stable one, nor switch in practice", "condition": "on its own relaxed lattice", "wall": "180° wall on (21-30), an IDB* with a kink every 2½ cells, whose step moves those kinks", "method": "Plane-wave PAW DFT at 0 K, with no applied field and no zero-point energy, in the DFT code, whose builds are named with the runs below. The main method is r²SCAN+rVV10, on whose forces the structures were relaxed. The periodic cell has 216 sites and two walls, and is 29 Å long. It holds one random arrangement (number 2), with the guests spread evenly over the planes, and its lattice is the single domain's, relaxed in the host's shape. The wall's energy is the mean of four walls, from two cells in which the domains have changed places, so that the alloy's local preference for either domain cancels. One wall was then put at four places, 1.1 Å apart, which climbing elastic bands join. The learned potential PET-MAD proposed starts and steps. It relaxed 6 shaken copies of each single domain, 11 of each place of the wall and several starting paths for each band, and DFT tried the lowest. A copy of a single domain in which a row had reversed wasn't counted, though in a rich alloy one can be lower. The values in r²SCAN, PBEsol, LDA and HSE06 are single points on the main method's structures, stretched as each one's lattice of the pure host is, which tend to agree better than separate relaxations would. In a rich alloy the pure host's stretch leaves the other methods under stress. The DFT code's energies are on a shifted 2×2×1 k-mesh, at a cutoff of 540 eV (510 in HSE06). Its search for lower electronic states was on for each of those points, which were closed shells, without spin. Each step reverses only two columns, so its barrier goes by the few cations in those, and no mean is given.", "numerical_checks": "One arrangement in a small cell is only a sample. Along one series of AlScN the wall's energy strayed from a smooth trend by up to about 20%. Barriers hold only for the cell that is named, since in AlN eight lone defects' effects on one changed by 100% of their mean size, on average, in a cell of twice the area.", "series": ["The 180° wall on (21-30), an IDB* with a kink every 2½ cells, whose step moves those kinks, in AlN alloyed with Sc, in arrangement 2, changing the share of its Al that is replaced", "The 180° wall on (21-30), an IDB* with a kink every 2½ cells, whose step moves those kinks, in AlN with about 33% of its Al replaced, in arrangement 2, changing the guests"], "lab_check": "No measured barrier or binding energy was found, nor any directly measured wall energy, so those are unchecked. The main method met five of six marks on walls' structure and gap, which were set beforehand. At GaN's (10-10) wall one domain's Ga layers lie 7.5 pm along c from the other's N layers, against a measured 8 ± 1 (7% less), and the wall expands by 4.7 pm, against 0 ± 4, which is the miss (1.7% of the planes' spacing; Labat et al., doi:10.1021/acsnano.5b03857). That plane is lower than (11-20), as is seen. The gap there is unchanged within 0.4%, where luminescence suggests a fall of 0.55% (arXiv:1607.04036). That met its mark only barely, so small changes of a gap shouldn't be trusted. In GaN with 31% Sc, the steps between facing columns are 2% larger for the metals, and 15% smaller for N, than those imaged in a film that its authors modelled at that share (arXiv:2312.08645).", "wall_energy_mJ_per_m2": {"r²SCAN+rVV10": 219, "r²SCAN": 209, "PBEsol": 203, "LDA": 214, "HSE06": 205}, "agreement": "The methods agree on the sign of the wall's energy, and span 7% of the largest value.", "frame": "The wall lies in the xy plane, with the domain A above it and B below, and a step moves it upwards, so that B grows. From the non-polar parent, A's cations are shifted against its anions towards +x, and B's towards −x, and at a 90° wall both towards +z as well. A row is a line of atoms along x.", "steps": [{"band": 1, "cations_in_the_rows_that_reverse": {"Al": 3, "Sc": 1}, "barrier_upwards_and_downwards_eV": {"r²SCAN+rVV10": [0.701, 0.588], "r²SCAN": [0.705, 0.591], "PBEsol": [0.632, 0.532], "LDA": [0.651, 0.551], "HSE06": [0.684, 0.574]}}, {"band": 2, "cations_in_the_rows_that_reverse": {"Sc": 2, "Al": 2}, "barrier_upwards_and_downwards_eV": {"r²SCAN+rVV10": [0.782, 0.857], "r²SCAN": [0.792, 0.862], "PBEsol": [0.69, 0.762], "LDA": [0.713, 0.789], "HSE06": [0.772, 0.842]}}, {"band": 3, "cations_in_the_rows_that_reverse": {"Al": 3, "Sc": 1}, "barrier_upwards_and_downwards_eV": {"r²SCAN+rVV10": [1.087, 0.824], "r²SCAN": [1.088, 0.836], "PBEsol": [0.973, 0.728], "LDA": [1.006, 0.749], "HSE06": [1.076, 0.824]}}], "in_r²SCAN+rVV10": {"lattice_Å": {"a": 3.254, "c": 5.028}, "shift_between_the_domains_as_a_share_of_the_pure_host's": 0.923, "wall's_area_in_the_cell_Å2": 86.6, "pure_host's_wall_energy_mJ_per_m2": 292, "bonds_and_charges": {"about": "An ion's neighbours are the counter-ions within 1.27 times the mean of its three shortest bonds.", "in_a_single_domain": {"Sc": {"ions_by_number_of_neighbours": {"4": 35, "5": 1}, "shortest_mean_longest_bond_Å": [2.003, 2.075, 2.466], "least_and_most_Bader_charge": [1.86, 1.91]}, "N": {"least_and_most_Bader_charge": [-2.5, -1.79]}, "Al": {"ions_by_number_of_neighbours": {"4": 72}, "shortest_mean_longest_bond_Å": [1.843, 1.911, 2.005], "least_and_most_Bader_charge": [2.48, 2.5]}}, "within_2.9_Å_of_the_walls": {"Sc": {"ions_by_number_of_neighbours": {"4": 15, "5": 1}, "shortest_mean_longest_bond_Å": [1.985, 2.073, 2.557], "least_and_most_Bader_charge": [1.86, 1.91]}, "N": {"least_and_most_Bader_charge": [-2.5, -1.97]}, "Al": {"ions_by_number_of_neighbours": {"4": 32}, "shortest_mean_longest_bond_Å": [1.838, 1.908, 1.984], "least_and_most_Bader_charge": [2.48, 2.5]}}}}, "gap_on_the_k-mesh,_which_misses_Γ,_in_a_single_domain_and_with_the_walls_eV": {"r²SCAN+rVV10": [4.0, 3.85], "HSE06": [4.93, 4.77]}, "structure_in_r²SCAN+rVV10": {"about": "The atoms within 2.9 Å of the plane where the domains were joined, in Å.", "cell": [[10.057, 0.0, 0.0], [0.0, 8.61, 0.0], [-0.043, 3.088, 28.829]], "atoms": ["Sc -0.326 2.508 -2.838", "N 2.510 2.473 -2.835", "Sc 4.679 2.441 -2.819", "N 7.615 2.491 -2.840", "Al 2.055 4.330 -2.526", "N 0.178 4.464 -2.402", "Al 7.165 4.338 -2.422", "N 5.289 4.359 -2.440", "Al -0.434 7.920 -1.711", "N 2.681 8.108 -1.904", "Sc 4.747 7.994 -1.831", "N 7.687 7.970 -1.712", "Al 2.053 1.214 -1.452", "N 0.140 1.065 -1.458", "Al 7.277 1.218 -1.421", "N 5.389 1.220 -1.387", "Al -0.396 5.042 -0.703", "N 2.686 4.823 -0.854", "Al 4.602 4.905 -0.808", "N 7.733 4.943 -0.724", "Sc 2.201 6.761 -0.379", "N 0.096 6.799 -0.272", "Al 7.149 6.700 -0.350", "N 5.194 6.608 -0.393", "Sc 0.049 1.822 0.458", "N 2.239 1.817 0.393", "Sc 5.335 1.881 0.484", "N 7.549 1.851 0.429", "Al 2.727 3.652 0.638", "N -0.269 3.849 0.752", "Al 7.887 3.746 0.735", "N 4.641 3.738 0.611", "Al 0.271 7.362 1.557", "N 2.216 7.437 1.590", "Sc 5.152 7.377 1.513", "N 7.293 7.345 1.452", "Al 2.721 0.623 1.847", "N -0.341 0.467 1.986", "Al 7.847 0.496 1.830", "N 4.594 0.671 1.938", "Al 0.304 4.366 2.450", "N 2.201 4.420 2.313", "Sc 5.228 4.331 2.442", "N 7.318 4.406 2.398", "Al 7.886 6.165 2.845"]}, "run_times": ["r²SCAN+rVV10 relaxation of the unit cell, with starts or steps proposed by the learned potential PET-MAD, and its Berry phases (4 atoms): 26 s on 8 vCPUs (AMD EPYC).", "r²SCAN+rVV10 relaxations and elastic bands of a clean wall in the DFT code, with starts or steps proposed by the learned potential PET-MAD (108 atoms): 710 s on 8 vCPUs (AMD EPYC).", "r²SCAN+rVV10 single points, with a search for lower electronic states (108 atoms): 142 s on 8 vCPUs (AMD EPYC).", "r²SCAN+rVV10 relaxations of the alloy's two single domains, in the DFT code, with starts or steps proposed by the learned potential PET-MAD (216 atoms): 436 s on 16 vCPUs (AMD EPYC).", "r²SCAN+rVV10 relaxations of the alloy with the wall at one place, in the DFT code, with starts or steps proposed by the learned potential PET-MAD, 5 runs (216 atoms): 234 to 349 s each on 16 vCPUs (AMD EPYC).", "r²SCAN+rVV10 elastic bands of one step of the wall, in the DFT code, with starts or steps proposed by the learned potential PET-MAD, 3 runs (216 atoms): 951 to 2,430 s each on 16 vCPUs (AMD EPYC).", "r²SCAN+rVV10 single points, with a search for lower electronic states (216 atoms): 1,454 s on 16 vCPUs (Intel Xeon).", "r²SCAN relaxation of the unit cell, with starts or steps proposed by the learned potential PET-MAD, and its Berry phases (4 atoms): 22 s on 8 vCPUs (AMD EPYC).", "r²SCAN single points, with a search for lower electronic states (216 atoms): 1,572 s on 16 vCPUs (AMD EPYC).", "PBEsol relaxation of the unit cell, with starts or steps proposed by the learned potential PET-MAD, and its Berry phases (4 atoms): 20 s on 8 vCPUs (AMD EPYC).", "PBEsol single points, with a search for lower electronic states (216 atoms): 392 s on 16 vCPUs (AMD EPYC).", "LDA relaxation of the unit cell, with starts or steps proposed by the learned potential PET-MAD, and its Berry phases (4 atoms): 17 s on 8 vCPUs (AMD EPYC).", "LDA single points, with a search for lower electronic states (216 atoms): 493 s on 16 vCPUs (AMD EPYC).", "HSE06 relaxation of the unit cell, with starts or steps proposed by the learned potential PET-MAD (4 atoms): 19 s on 8 vCPUs (AMD EPYC).", "HSE06 single points, with a search for lower electronic states (216 atoms): 171 s on one H200."]}